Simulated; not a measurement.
{"formula": "Pt3Cu", "space_group": "Cmmm", "property": "plasma frequency and Fermi velocity", "method": {"name": "r²SCAN", "program": "The DFT code and BoltzTraP2 26.3.1", "known_error": "In our tests on 28 metals, its plasma frequencies missed the measured ones by 13% in the median and were mostly too high, most of all in the magnets Fe and FeSn, at 1.7 and 2.6 times the measured."}, "notes": ["BoltzTraP2 interpolated the bands from 1343 irreducible k-points. The sums over the Fermi surface are at 300 K, without spin–orbit coupling. The plasma frequency is Drude's, unscreened. All electrons are taken to have one mean free path λ, which isn't calculated. Correlations that make electrons heavier are left out."], "structure": {"cell": {"a": 5.44, "b": 7.757, "c": 2.743}, "sites": [["Pt", "2a", 0, 0, 0], ["Pt", "4f", 0.25, 0.25, 0.5], ["Cu", "2b", 0.5, 0, 0]], "relaxed_in": "r²SCAN", "starting_structure": "a calculated one, made by putting other elements into a structure from the Materials Project or the Crystallography Open Database and relaxing it with the learned potential PET-OMat"}, "values": {"plasma_frequency_eV": 7.41, "rms_fermi_velocity_1e5_m_per_s": 6.4, "resistivity_times_mean_free_path_1e-16_ohm_m2": 6.12, "lowest_plasma_frequency_eV": 6.82, "highest_plasma_frequency_eV": 8.1, "resistivity_times_mean_free_path_along_best_axis_1e-16_ohm_m2": 5.21, "resistivity_times_mean_free_path_along_worst_axis_1e-16_ohm_m2": 7.41}, "ground_state": {"method": "r²SCAN", "program": "dft", "energy_above_hull_meV_per_atom": 0, "magnetic_order": "none"}, "notes_on_the_results": {"notes": ["The plasma frequency is 8.10 eV along c, 7.24 along a and 6.82 along b, with a root mean square of 7.41. On their own k-mesh, these sums have 0.74 states per eV and atom at the Fermi level.", "The resistivity times λ is 5.21 × 10⁻¹⁶ Ω m² along c, 6.12 along a and 7.41 along b, with a harmonic mean of 6.12."]}, "run_times": {"this_property": ["r²SCAN single point with band energies, 5 runs (4 atoms, 686 k-points): from 7 s (bands at 320 k-points) to 78 s (bands at 1,343 k-points) on 4 vCPUs, summing to 2.2 min.", "BoltzTraP2, band interpolation and Boltzmann transport, 3 runs (4 atoms, 10 bands): from 17 s (198 irreducible k-points) to 29 s (1,343 irreducible k-points) on 4 vCPUs (AMD EPYC), summing to 65 s.", "Together these used 13 vCPU-minutes."]}}